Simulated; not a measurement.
{"formula": "LaCuTeS", "space_group": "P2_1/c", "property": "point defect", "of": {"defect": "N on S's site"}, "method": {"name": "r²SCAN supercell at one k-point, searched from several starting structures in PBEsol, corrected for its size, and set against HSE06's band edges", "program": "VASP 6.6.1, with our DFT code for the band edges and the permittivity, and pydefect 0.10.1 for the correction", "known_error": "Twenty-four acceptors' levels were 0.26 eV from measured ones on average, and mostly too deep; formation energies were 0.5 eV off for Schottky and Frenkel pairs, nearly all in halides, and a like calculation of neutral oxygen vacancies was 0.8 eV off."}, "notes": ["Charges from +1 to −1 were calculated, in a supercell of 48 atoms whose images lie 10.2 Å apart. There, at one mean-value k-point, away from Γ, VASP relaxed ten defect structures with PBEsol, and then, with r²SCAN, the best at each charge that the defect held. A relaxation stops, often at its first step in the second functional, once it is predicted to gain under 4 meV more in the first or 8 meV in the second, and that gain is counted. One that runs out of steps may have up to 50 meV left. The size correction (after Kumagai and Oba) uses a static permittivity of 20 to 26 by axis.", "N₂ is taken as no richer than at 1000 K and 1 bar, and all else is at 0 K.", "Only the nearest neighbours are listed, so longer bonds may be left out.", "The remaining notes are on the crystal's structure and ground state.", "r²SCAN puts Cu's and Ag's filled d levels too high, so such a compound's gap is typically 0.6 to 1.1 eV too narrow, and can close.", "With spin–orbit coupling a gap in r²SCAN is usually too narrow, so it needn't be nearer the real one than the gap without."], "caution": "Some of these results are doubtful; see the notes after them.", "values": {"host_band_gap_eV": 1.07, "stable_charges": [0, -1], "transition_levels": [{"charges": "0/-1", "above_valence_band_eV": 0.01, "below_conduction_band_eV": 1.05, "kind": "shallow acceptor"}], "formation_energy_with_fermi_level_at_valence_band_top_eV": {"0": 2.73, "-1": 2.74}, "formation_energy_with_fermi_level_in_mid_gap_eV": 2.21, "growth_for_these_energies": {"favours_the_defect": "most", "chemical_potentials_from_elements_at_0_K_eV": {"N": -1.03, "S": -1.42}, "in_equilibrium_with": ["elemental Cu", "N₂ gas at 1000 K and 1 bar", "solid La₂TeS₂ (structure by analogy)", "solid La₆Te₁₁ from our own calculations"]}}, "structure": {"cell": {"a": 6.514, "b": 7.792, "c": 7.512, "beta": 94.69}, "sites": [["La", "4e", 0.1428, 0.0292, 0.2765], ["Cu", "4e", 0.4289, 0.6541, 0.4564], ["Te", "4e", 0.3805, 0.1088, 0.7228], ["S", "4e", 0.0948, 0.7277, 0.4999]], "relaxed_in": "r²SCAN", "starting_structure": "a measured one from the Crystallography Open Database"}, "ground_state": {"method": "r²SCAN", "program": "our DFT code", "energy_above_hull_meV_per_atom": 0, "magnetic_order": "none"}, "notes_on_the_results": {"notes": ["Aligned by the mean electrostatic potential, HSE06's valence-band top lies 0.37 eV below r²SCAN's, and its conduction-band bottom level with r²SCAN's, whose gap is 0.69 eV with the supercell's settings. These values leave out spin–orbit coupling, which narrows the ground state's gap by 0.14 eV. Unless it is said below, a deep level stays put while those edges move, so its depth changes by that edge's shift.", "The level (0/−1) is shallow: no deeper state of its hole was found by a search that began in PBEsol, and a hydrogen-like model with a calculated band mass of 0.53 free-electron masses binds it by roughly 0.015 eV.", "At a charge of −1, it has 1 Cu at 2.02 Å and 3 La at 2.39 to 2.52 Å, where S had 1 Cu at 2.30 Å and 4 La at 2.88 to 3.04 Å (of which 1 La is now 3.41 Å away), and lies 0.3 Å off the site.", "Much of the conduction-band bottom lies on La, whose 4f levels r²SCAN misplaces, so the defect's levels are less sure than usual.", "With the Fermi level at the valence-band top, the formation energy is 3.73 eV at a charge of +1. By these runs that charge is never stable, and in a larger cell the defect may not keep it."]}, "run_times": {"this_property": ["Our DFT code, r²SCAN single point (16 atoms, 24 k-points): 17 s on 4 vCPUs (AMD EPYC).", "Our DFT code, HSE06 single point, 2 runs (16 atoms, 48 k-points): 2.9 min each on 32 vCPUs (AMD EPYC).", "Our DFT code, r²SCAN single point with band energies (16 atoms, 54 k-points, bands at 4 k-points): 23 s on 4 vCPUs (AMD EPYC).", "Our DFT code, r²SCAN DFPT Γ-point phonons, permittivity and Born charges with their ground state (16 atoms, 112 k-points, further k-points of its own for the field's response): 10 min on 16 vCPUs (AMD EPYC).", "pydefect, finite-size charge corrections, 9 runs: 2 to 3 s each on 4 vCPUs (AMD EPYC), summing to 25 s.", "Its runs, timed or not, include those on the perfect crystal, and any on an element, but not those behind its hull of competing phases."]}}